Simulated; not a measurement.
{"material": "amorphous Hf₀.₅Ti₀.₅O₁.₄₅N₀.₃₆ on Si", "family": "amorphous insulators on silicon, germanium and other cubic channels", "design": {"channel": "Si", "host": "Hf", "guest": "Ti", "share": 0.5, "nitrogen": 0.2}, "what": "one periodic stack of amorphous Hf₀.₅Ti₀.₅O₁.₄₅N₀.₃₆ and Si(001), with two interfaces", "formula": "Hf21Ti21N18O73Si88", "method": "A stack is periodic, with two abrupt interfaces on Si(001), and has no native oxide, interlayer, hydrogen or fixed charge. The insulator has just enough extra anions to take the electrons of the faces' cut bonds. The insulator was melted and quenched between the faces by the learned potential PET-MAD, with every mass set to 25 u, under restraints that keep the channel whole, its back bonds free of anions, the anions apart and the film unpolarised. Then r²SCAN relaxed it for up to about eight steps at one k-point, with the channel's inner planes held, and lined up the two sides by the potentials at their atoms. The insulator's edges are medians over 6 cells of the glass alone, which PET-MAD quenched and r²SCAN relaxed. They are from PBE0 with 1/ε∞ of exact exchange, in one snapshot of PET-MAD's zero-point and 300 K vibrations. The channel's edges are HSE06's at r²SCAN's lattice, with the valence edge raised as spin–orbit coupling raises r²SCAN's. The code is our DFT code, but for the channel's lattice and spin–orbit shift and the glass's ε∞, which are VASP's.", "check_against_measurements": {"summary": "This method failed its check, against internal photoemission from one group on 12 channels and photoemission from seven groups on silicon. Between channels, a change in the insulator's conduction edge over the channel's valence edge was 0.68 eV off (root mean square), where 0.5 was allowed and predicting no change gives 0.70. A change of insulator was 0.69 eV off for electrons, against 0.64, and 0.87 for holes, against 0.92. Without silica, both were about twice as far off as predicting no change. Against internal photoemission, the conduction edges of insulators other than silica lay 0.5 eV too low on silicon, on average, and 0.5 eV too high on germanium. Barriers for holes were 0.7 eV too high on average, and Al₂O₃'s and HfO₂'s on silicon 0.9 to 2.3 eV too high. Nine of the alloy channels weren't compared, SiGe among them. The channel's gap, which the barrier for electrons subtracts, is unchecked, as are the density, the permittivity and the bonds.", "properties": {}}, "caveats": ["The potential feels no long-range field, and it sets where the ions near the interface end up, and so the interface's dipole. Melting eight pairs again in r²SCAN moved their mean barriers by up to 0.7 eV, and the standard errors leave that out.", "A stack has a gap if r²SCAN gives it over 0.3 eV at its one k-point. The others are averaged in, and the mean is unsound if they are the majority.", "By our own rule, a cell is partly crystallised if its cations' strongest Bragg peak is over half a perfect crystal's. Glassy ones have 0.15 to 0.4 of it, and some lie between.", "The hybrid's gaps of these glasses can miss those of real films by about 2 eV either way. Silica's is 9.9 eV against a measured 8.9 (Afanas'ev and Stesmans, 2000)."], "against_photoemission": "This very pair wasn't compared. In the check's Al₂Hf₂O₇ on Si, the insulator's conduction edge over the channel's valence edge is 0.76 eV below one group's measured value, and the barrier for holes is 1.77 eV above one group's measured value. In the check's HfO₂ on Si, the insulator's conduction edge over the channel's valence edge is 0.65 eV below the median of 3 series of measurements (whose values span 0.1 eV), and the barrier for holes is 1.12 eV above the median of 6 series of measurements (whose values span 0.6 eV). In the check's Hf₀.₇Si₀.₃O₂ on Si, the insulator's conduction edge over the channel's valence edge is 0.37 eV below the median of 2 series of measurements (whose values span 0.5 eV), and the barrier for holes is 1.20 eV above the median of 2 series of measurements (whose values span 0.6 eV). In the check's Hf₀.₉Si₀.₁O₂ on Si, the insulator's conduction edge over the channel's valence edge is 0.25 eV below one group's measured value, and the barrier for holes is 0.63 eV above one group's measured value. In the check's TiO₂ on Si, the barrier for holes is 1.13 eV above one group's measured value. Nitrogen moves the valence edge, and this design may miss by another amount.", "this_stack": {"electron_barrier_ev": null, "hole_barrier_ev": null, "r2scan_gap_at_one_k_point_ev": 0.226}, "mean_of_all_stacks": {"electron_barrier_ev": null, "hole_barrier_ev": null, "percent_with_a_gap": 40.0}, "partly_crystallised": false, "strongest_bragg_peak_of_the_cations": 0.282, "mean_atom_of_the_channel_faces": {"bonds_to_insulator_anions": 2.0, "bonds_to_insulator_cations": 0.062, "bonds_along_the_face": 0.0, "share_with_under_four_bonds": 0.0}, "largest_force_left_ev_angstrom": 0.065, "quench_ps": 13.8, "structure_from_learned_potential": {"lattice_angstrom": [[10.88, 0.0, 0.0], [0.0, 10.88, 0.0], [0.0, 0.0, 31.171]], "sites_fractional": [["Si", 0.9325, 0.9824, 0.443], ["Si", 0.269, 0.2608, 0.4411], ["Si", 0.9711, 0.4751, 0.4371], ["Si", 0.2643, 0.7712, 0.4373], ["Si", 0.4719, 0.981, 0.4403], ["Si", 0.7546, 0.2768, 0.4301], ["Si", 0.5535, 0.5523, 0.4417], ["Si", 0.7515, 0.7588, 0.4273], ["Si", 0.1294, 0.3754, 0.3972], ["Si", 0.3667, 0.1206, 0.3945], ["Si", 0.1083, 0.8825, 0.4001], ["Si", 0.381, 0.6276, 0.3975], ["Si", 0.6207, 0.3956, 0.3907], ["Si", 0.8617, 0.1237, 0.3907], ["Si", 0.6162, 0.8848, 0.3915], ["Si", 0.8789, 0.623, 0.3907], ["Si", 0.0027, 0.2487, 0.3512], ["Si", 0.2411, 0.9959, 0.3514], ["Si", 0.0045, 0.753, 0.3503], ["Si", 0.2531, 0.5011, 0.3521], ["Si", 0.4974, 0.2509, 0.3513], ["Si", 0.7442, 0.0001, 0.347], ["Si", 0.4974, 0.7498, 0.3495], ["Si", 0.7529, 0.5031, 0.3467], ["Si", 0.125, 0.125, 0.3054], ["Si", 0.375, 0.375, 0.3054], ["Si", 0.125, 0.625, 0.3054], ["Si", 0.375, 0.875, 0.3054], ["Si", 0.625, 0.125, 0.3054], ["Si", 0.875, 0.375, 0.3054], ["Si", 0.625, 0.625, 0.3054], ["Si", 0.875, 0.875, 0.3054], ["Si", 0.0, 0.0, 0.2618], ["Si", 0.25, 0.25, 0.2618], ["Si", 0.0, 0.5, 0.2618], ["Si", 0.25, 0.75, 0.2618], ["Si", 0.5, 0.0, 0.2618], ["Si", 0.75, 0.25, 0.2618], ["Si", 0.5, 0.5, 0.2618], ["Si", 0.75, 0.75, 0.2618], ["Si", 0.125, 0.375, 0.2181], ["Si", 0.375, 0.125, 0.2181], ["Si", 0.125, 0.875, 0.2181], ["Si", 0.375, 0.625, 0.2181], ["Si", 0.625, 0.375, 0.2181], ["Si", 0.875, 0.125, 0.2181], ["Si", 0.625, 0.875, 0.2181], ["Si", 0.875, 0.625, 0.2181], ["Si", 0.0, 0.25, 0.1745], ["Si", 0.25, 0.0, 0.1745], ["Si", 0.0, 0.75, 0.1745], ["Si", 0.25, 0.5, 0.1745], ["Si", 0.5, 0.25, 0.1745], ["Si", 0.75, 0.0, 0.1745], ["Si", 0.5, 0.75, 0.1745], ["Si", 0.75, 0.5, 0.1745], ["Si", 0.125, 0.125, 0.1309], ["Si", 0.375, 0.375, 0.1309], ["Si", 0.125, 0.625, 0.1309], ["Si", 0.375, 0.875, 0.1309], ["Si", 0.625, 0.125, 0.1309], ["Si", 0.875, 0.375, 0.1309], ["Si", 0.625, 0.625, 0.1309], ["Si", 0.875, 0.875, 0.1309], ["Si", 0.9956, 0.0037, 0.086], ["Si", 0.2616, 0.2421, 0.0875], ["Si", 0.9996, 0.4996, 0.0865], ["Si", 0.2428, 0.7569, 0.0868], ["Si", 0.4956, 0.996, 0.0842], ["Si", 0.7567, 0.2441, 0.0869], ["Si", 0.5088, 0.4858, 0.0861], ["Si", 0.7476, 0.7484, 0.0889], ["Si", 0.1297, 0.3628, 0.0482], ["Si", 0.3776, 0.1232, 0.0364], ["Si", 0.1142, 0.8823, 0.0404], ["Si", 0.3693, 0.6169, 0.0514], ["Si", 0.6381, 0.3501, 0.0381], ["Si", 0.8699, 0.1218, 0.0388], ["Si", 0.6117, 0.8518, 0.0437], ["Si", 0.8694, 0.6297, 0.0443], ["Si", 0.028, 0.2368, 0.9993], ["Si", 0.2203, 0.0248, 0.9939], ["Si", 0.9539, 0.7849, 0.998], ["Si", 0.2518, 0.4935, 0.007], ["Si", 0.5478, 0.1857, 0.9873], ["Si", 0.7324, 0.9784, 0.0019], ["Si", 0.4995, 0.6921, 0.9994], ["Si", 0.7343, 0.5183, 0.9999], ["Ti", 0.8345, 0.1884, 0.5105], ["Hf", 0.0971, 0.656, 0.8532], ["O", 0.2688, 0.8652, 0.7142], ["O", 0.0222, 0.1322, 0.7108], ["O", 0.4455, 0.5333, 0.6772], ["O", 0.6171, 0.3427, 0.5916], ["O", 0.3098, 0.0599, 0.5553], ["O", 0.4349, 0.2777, 0.8358], ["O", 0.2272, 0.714, 0.4839], ["N", 0.2836, 0.9397, 0.9522], ["O", 0.8222, 0.6983, 0.7487], ["O", 0.864, 0.2086, 0.6298], ["O", 0.7407, 0.2275, 0.8782], ["O", 0.4969, 0.3157, 0.6685], ["O", 0.9231, 0.719, 0.8688], ["O", 0.3416, 0.4164, 0.749], ["N", 0.6088, 0.0413, 0.9731], ["O", 0.4378, 0.2618, 0.5334], ["Ti", 0.5033, 0.4406, 0.9522], ["Ti", 0.0283, 0.5451, 0.6687], ["Ti", 0.2215, 0.5032, 0.6008], ["O", 0.8036, 0.3319, 0.717], ["Hf", 0.2536, 0.7294, 0.5455], ["O", 0.6484, 0.8273, 0.5912], ["Hf", 0.8351, 0.7664, 0.8151], ["O", 0.5391, 0.4871, 0.489], ["O", 0.8728, 0.3635, 0.4467], ["O", 0.8724, 0.9423, 0.8012], ["O", 0.1693, 0.2976, 0.7863], ["O", 0.731, 0.821, 0.6677], ["Hf", 0.5899, 0.9275, 0.6491], ["O", 0.8931, 0.6535, 0.6629], ["Hf", 0.6785, 0.1801, 0.6037], ["O", 0.2144, 0.2356, 0.489], ["Ti", 0.5569, 0.6547, 0.7855], ["Ti", 0.4957, 0.1602, 0.6975], ["Hf", 0.258, 0.2373, 0.5507], ["O", 0.8841, 0.4434, 0.8024], ["N", 0.74, 0.887, 0.8706], ["Ti", 0.9888, 0.2817, 0.5939], ["N", 0.4473, 0.7977, 0.6433], ["O", 0.1382, 0.9872, 0.6498], ["N", 0.0147, 0.736, 0.9487], ["Hf", 0.297, 0.9333, 0.8521], ["O", 0.083, 0.1436, 0.5823], ["O", 0.9208, 0.8717, 0.6067], ["O", 0.4196, 0.8272, 0.5489], ["Hf", 0.817, 0.0898, 0.8477], ["O", 0.4833, 0.0421, 0.8885], ["N", 0.4463, 0.8272, 0.8772], ["Ti", 0.5868, 0.9255, 0.8482], ["O", 0.3715, 0.0389, 0.7998], ["O", 0.0201, 0.4873, 0.7261], ["O", 0.8738, 0.6067, 0.5664], ["N", 0.9344, 0.0805, 0.4846], ["Hf", 0.416, 0.8984, 0.7559], ["O", 0.444, 0.6144, 0.8238], ["Hf", 0.7995, 0.7271, 0.6093], ["O", 0.1651, 0.5763, 0.9743], ["O", 0.8151, 0.5189, 0.9553], ["Ti", 0.4937, 0.4117, 0.7216], ["O", 0.5027, 0.979, 0.7066], ["Ti", 0.1795, 0.4814, 0.7572], ["Ti", 0.454, 0.9954, 0.5456], ["Hf", 0.0226, 0.3372, 0.8252], ["O", 0.2113, 0.0843, 0.8723], ["N", 0.6603, 0.1146, 0.6673], ["O", 0.1373, 0.5145, 0.811], ["Ti", 0.9861, 0.5069, 0.5426], ["O", 0.1234, 0.3773, 0.5631], ["O", 0.5633, 0.841, 0.795], ["Hf", 0.9935, 0.5208, 0.9447], ["O", 0.9019, 0.3348, 0.5473], ["O", 0.1525, 0.8636, 0.5678], ["N", 0.1179, 0.1306, 0.9709], ["O", 0.0273, 0.5063, 0.8835], ["Hf", 0.3422, 0.6876, 0.6837], ["O", 0.0292, 0.737, 0.7978], ["Hf", 0.832, 0.1672, 0.6913], ["O", 0.0286, 0.8092, 0.7123], ["Ti", 0.1703, 0.0351, 0.7047], ["O", 0.9986, 0.5265, 0.4857], ["O", 0.2731, 0.8215, 0.8], ["O", 0.3074, 0.13, 0.714], ["Ti", 0.4233, 0.6477, 0.8822], ["O", 0.6543, 0.6632, 0.4522], ["O", 0.3246, 0.3592, 0.6026], ["Hf", 0.891, 0.8584, 0.9127], ["O", 0.5047, 0.5092, 0.9003], ["Hf", 0.216, 0.7553, 0.9413], ["O", 0.8449, 0.9875, 0.7204], ["O", 0.1221, 0.6032, 0.5621], ["Hf", 0.3503, 0.2273, 0.7839], ["N", 0.1868, 0.59, 0.6537], ["O", 0.0399, 0.2622, 0.8828], ["O", 0.1208, 0.9808, 0.7639], ["Hf", 0.5581, 0.2101, 0.8768], ["O", 0.0104, 0.4155, 0.6325], ["N", 0.6859, 0.2368, 0.4779], ["Ti", 0.0605, 0.9636, 0.599], ["O", 0.4565, 0.719, 0.7371], ["O", 0.353, 0.4256, 0.9767], ["O", 0.4073, 0.3207, 0.4483], ["Hf", 0.4651, 0.9163, 0.9402], ["Hf", 0.4914, 0.4495, 0.6175], ["O", 0.1582, 0.8266, 0.881], ["O", 0.3682, 0.8752, 0.4487], ["Ti", 0.9645, 0.0481, 0.7657], ["Ti", 0.5031, 0.7219, 0.5944], ["O", 0.5407, 0.0474, 0.5957], ["O", 0.5062, 0.0228, 0.4897], ["O", 0.2577, 0.6276, 0.8916], ["N", 0.8371, 0.8805, 0.9761], ["N", 0.5121, 0.2473, 0.7459], ["Ti", 0.0906, 0.126, 0.9074], ["O", 0.77, 0.1089, 0.5558], ["O", 0.2181, 0.6396, 0.7399], ["N", 0.9306, 0.1776, 0.8026], ["O", 0.9953, 0.3498, 0.9668], ["N", 0.4164, 0.7295, 0.9535], ["Ti", 0.8636, 0.81, 0.7067], ["Ti", 0.527, 0.3168, 0.4896], ["O", 0.6193, 0.5095, 0.7488], ["O", 0.6355, 0.0788, 0.828], ["N", 0.5927, 0.5718, 0.9857], ["O", 0.951, 0.0252, 0.8944], ["O", 0.6149, 0.598, 0.61], ["N", 0.3643, 0.5984, 0.5851], ["Ti", 0.1437, 0.7942, 0.757], ["Hf", 0.8175, 0.489, 0.7488], ["O", 0.6966, 0.6466, 0.8165], ["O", 0.8451, 0.8567, 0.4521], ["N", 0.5322, 0.2713, 0.9412]]}, "structure_after_r2scan": {"lattice_angstrom": [[10.88, 0.0, 0.0], [0.0, 10.88, 0.0], [0.0, 0.0, 31.171]], "sites_fractional": [["Si", 0.9353, 0.9863, 0.442], ["Si", 0.2728, 0.2638, 0.44], ["Si", 0.9725, 0.4781, 0.4359], ["Si", 0.269, 0.7758, 0.4363], ["Si", 0.4754, 0.9847, 0.4399], ["Si", 0.7555, 0.2806, 0.4305], ["Si", 0.5562, 0.5606, 0.4396], ["Si", 0.7554, 0.7642, 0.4267], ["Si", 0.1316, 0.3786, 0.3972], ["Si", 0.3698, 0.1229, 0.3943], ["Si", 0.1106, 0.8852, 0.4004], ["Si", 0.3831, 0.6324, 0.3968], ["Si", 0.6219, 0.399, 0.3907], ["Si", 0.8619, 0.127, 0.3909], ["Si", 0.6192, 0.889, 0.3913], ["Si", 0.8802, 0.6261, 0.3903], ["Si", 0.0036, 0.2504, 0.3512], ["Si", 0.2437, 0.997, 0.3511], ["Si", 0.0068, 0.755, 0.35], ["Si", 0.2552, 0.5033, 0.3517], ["Si", 0.4992, 0.253, 0.3508], ["Si", 0.7466, 0.0032, 0.3466], ["Si", 0.5005, 0.7532, 0.3491], ["Si", 0.7549, 0.505, 0.3464], ["Si", 0.125, 0.125, 0.3054], ["Si", 0.375, 0.375, 0.3054], ["Si", 0.125, 0.625, 0.3054], ["Si", 0.375, 0.875, 0.3054], ["Si", 0.625, 0.125, 0.3054], ["Si", 0.875, 0.375, 0.3054], ["Si", 0.625, 0.625, 0.3054], ["Si", 0.875, 0.875, 0.3054], ["Si", 0.0, 0.0, 0.2618], ["Si", 0.25, 0.25, 0.2618], ["Si", 0.0, 0.5, 0.2618], ["Si", 0.25, 0.75, 0.2618], ["Si", 0.5, 0.0, 0.2618], ["Si", 0.75, 0.25, 0.2618], ["Si", 0.5, 0.5, 0.2618], ["Si", 0.75, 0.75, 0.2618], ["Si", 0.125, 0.375, 0.2181], ["Si", 0.375, 0.125, 0.2181], ["Si", 0.125, 0.875, 0.2181], ["Si", 0.375, 0.625, 0.2181], ["Si", 0.625, 0.375, 0.2181], ["Si", 0.875, 0.125, 0.2181], ["Si", 0.625, 0.875, 0.2181], ["Si", 0.875, 0.625, 0.2181], ["Si", 0.0, 0.25, 0.1745], ["Si", 0.25, 0.0, 0.1745], ["Si", 0.0, 0.75, 0.1745], ["Si", 0.25, 0.5, 0.1745], ["Si", 0.5, 0.25, 0.1745], ["Si", 0.75, 0.0, 0.1745], ["Si", 0.5, 0.75, 0.1745], ["Si", 0.75, 0.5, 0.1745], ["Si", 0.125, 0.125, 0.1309], ["Si", 0.375, 0.375, 0.1309], ["Si", 0.125, 0.625, 0.1309], ["Si", 0.375, 0.875, 0.1309], ["Si", 0.625, 0.125, 0.1309], ["Si", 0.875, 0.375, 0.1309], ["Si", 0.625, 0.625, 0.1309], ["Si", 0.875, 0.875, 0.1309], ["Si", 0.997, 0.0033, 0.0858], ["Si", 0.263, 0.242, 0.0876], ["Si", 0.0023, 0.498, 0.0868], ["Si", 0.2446, 0.7555, 0.087], ["Si", 0.4968, 0.9952, 0.0845], ["Si", 0.7577, 0.2436, 0.0867], ["Si", 0.5092, 0.4862, 0.0862], ["Si", 0.7486, 0.7473, 0.0889], ["Si", 0.1341, 0.3647, 0.048], ["Si", 0.3811, 0.1237, 0.0364], ["Si", 0.1183, 0.8808, 0.04], ["Si", 0.3732, 0.6198, 0.0507], ["Si", 0.6389, 0.3536, 0.0381], ["Si", 0.8736, 0.1231, 0.0388], ["Si", 0.6148, 0.8542, 0.0435], ["Si", 0.8742, 0.6289, 0.0446], ["Si", 0.0311, 0.2379, 0.9997], ["Si", 0.2242, 0.0256, 0.9941], ["Si", 0.9579, 0.7842, 0.998], ["Si", 0.257, 0.4949, 0.0067], ["Si", 0.5504, 0.1882, 0.9879], ["Si", 0.7377, 0.9801, 0.0025], ["Si", 0.5049, 0.6949, 0.9987], ["Si", 0.7395, 0.5196, 0.9998], ["Ti", 0.8429, 0.2007, 0.5097], ["Hf", 0.1057, 0.6578, 0.8538], ["O", 0.2843, 0.8683, 0.7153], ["O", 0.0347, 0.1366, 0.7117], ["O", 0.4487, 0.5321, 0.6772], ["O", 0.6203, 0.3386, 0.5936], ["O", 0.3284, 0.0753, 0.5573], ["O", 0.444, 0.2793, 0.836], ["O", 0.2335, 0.7156, 0.483], ["N", 0.2889, 0.9409, 0.9525], ["O", 0.8411, 0.7099, 0.7454], ["O", 0.8781, 0.2268, 0.6331], ["O", 0.749, 0.2299, 0.8792], ["O", 0.4961, 0.3133, 0.6693], ["O", 0.9318, 0.7212, 0.8677], ["O", 0.346, 0.4151, 0.7491], ["N", 0.6145, 0.045, 0.9736], ["O", 0.4379, 0.2945, 0.5346], ["Ti", 0.5104, 0.4398, 0.9539], ["Ti", 0.0392, 0.5583, 0.6689], ["Ti", 0.2228, 0.5126, 0.6002], ["O", 0.8105, 0.3475, 0.7196], ["Hf", 0.2634, 0.7357, 0.5438], ["O", 0.6628, 0.8215, 0.5916], ["Hf", 0.8455, 0.7716, 0.8145], ["O", 0.5407, 0.4988, 0.4875], ["O", 0.8757, 0.3659, 0.4474], ["O", 0.8872, 0.9475, 0.8023], ["O", 0.1784, 0.3, 0.789], ["O", 0.7565, 0.8433, 0.6648], ["Hf", 0.6021, 0.9294, 0.6483], ["O", 0.9208, 0.6818, 0.6596], ["Hf", 0.695, 0.1844, 0.6053], ["O", 0.2205, 0.2363, 0.4882], ["Ti", 0.5649, 0.6558, 0.7858], ["Ti", 0.5096, 0.1621, 0.699], ["Hf", 0.2637, 0.2491, 0.5495], ["O", 0.8957, 0.4455, 0.8034], ["N", 0.7465, 0.8811, 0.8696], ["Ti", 0.9957, 0.2968, 0.5934], ["N", 0.4647, 0.7947, 0.6444], ["O", 0.1623, 0.9997, 0.6491], ["N", 0.019, 0.7365, 0.9482], ["Hf", 0.3057, 0.9391, 0.8533], ["O", 0.0956, 0.16, 0.5814], ["O", 0.9438, 0.903, 0.6029], ["O", 0.4306, 0.8311, 0.549], ["Hf", 0.8277, 0.0951, 0.8485], ["O", 0.4915, 0.0459, 0.8893], ["N", 0.4544, 0.8339, 0.8773], ["Ti", 0.595, 0.928, 0.8485], ["O", 0.387, 0.0401, 0.8007], ["O", 0.0322, 0.4952, 0.7255], ["O", 0.8837, 0.6258, 0.5654], ["N", 0.9352, 0.0888, 0.483], ["Hf", 0.4304, 0.9011, 0.7567], ["O", 0.4639, 0.621, 0.8271], ["Hf", 0.8338, 0.7591, 0.6065], ["O", 0.1698, 0.5783, 0.9742], ["O", 0.8199, 0.5204, 0.9551], ["Ti", 0.496, 0.4124, 0.7214], ["O", 0.5154, 0.9792, 0.7065], ["Ti", 0.1852, 0.4857, 0.7569], ["Ti", 0.4659, 0.998, 0.5458], ["Hf", 0.0329, 0.3438, 0.8273], ["O", 0.2176, 0.089, 0.8727], ["N", 0.6742, 0.1222, 0.6693], ["O", 0.1443, 0.5189, 0.811], ["Ti", 0.9926, 0.5199, 0.5411], ["O", 0.1287, 0.391, 0.5591], ["O", 0.5792, 0.8398, 0.7955], ["Hf", 0.9984, 0.52, 0.9451], ["O", 0.9069, 0.3522, 0.548], ["O", 0.1733, 0.8782, 0.5661], ["N", 0.1203, 0.1302, 0.9711], ["O", 0.0373, 0.5068, 0.8839], ["Hf", 0.3538, 0.6917, 0.6844], ["O", 0.0403, 0.7416, 0.7975], ["Hf", 0.8419, 0.1828, 0.6946], ["O", 0.0462, 0.8383, 0.7133], ["Ti", 0.1813, 0.0386, 0.7061], ["O", 0.0026, 0.5348, 0.4842], ["O", 0.2845, 0.8259, 0.8007], ["O", 0.318, 0.1318, 0.7169], ["Ti", 0.432, 0.6543, 0.8876], ["O", 0.6575, 0.6698, 0.4515], ["O", 0.3154, 0.3645, 0.6058], ["Hf", 0.8937, 0.8573, 0.9131], ["O", 0.5121, 0.5122, 0.9022], ["Hf", 0.2167, 0.76, 0.9422], ["O", 0.8535, 0.0001, 0.7229], ["O", 0.1276, 0.6167, 0.5617], ["Hf", 0.3577, 0.2287, 0.7848], ["N", 0.1966, 0.6004, 0.655], ["O", 0.0371, 0.2598, 0.8839], ["O", 0.1381, 0.9915, 0.7665], ["Hf", 0.5663, 0.2135, 0.8776], ["O", 0.0241, 0.436, 0.6289], ["N", 0.6891, 0.2448, 0.4795], ["Ti", 0.0894, 0.985, 0.5973], ["O", 0.4667, 0.7193, 0.7386], ["O", 0.3565, 0.4259, 0.9758], ["O", 0.4097, 0.3266, 0.4477], ["Hf", 0.4716, 0.9222, 0.9414], ["Hf", 0.4883, 0.4428, 0.6171], ["O", 0.1668, 0.8301, 0.8814], ["O", 0.3722, 0.8792, 0.4498], ["Ti", 0.978, 0.0552, 0.7671], ["Ti", 0.5148, 0.7175, 0.5941], ["O", 0.5621, 0.0465, 0.5951], ["O", 0.5112, 0.0285, 0.4897], ["O", 0.2654, 0.6317, 0.8923], ["N", 0.8424, 0.8815, 0.9763], ["N", 0.5236, 0.2486, 0.7471], ["Ti", 0.0953, 0.1264, 0.9083], ["O", 0.7956, 0.1236, 0.5583], ["O", 0.2267, 0.6447, 0.7416], ["N", 0.9385, 0.1841, 0.8031], ["O", 0.9997, 0.3491, 0.966], ["N", 0.427, 0.732, 0.9515], ["Ti", 0.8812, 0.828, 0.7063], ["Ti", 0.5303, 0.3306, 0.4887], ["O", 0.6186, 0.5093, 0.7488], ["O", 0.6474, 0.0799, 0.8286], ["N", 0.5988, 0.5754, 0.986], ["O", 0.9554, 0.0234, 0.8954], ["O", 0.6046, 0.5856, 0.6091], ["N", 0.3653, 0.6025, 0.5839], ["Ti", 0.1577, 0.8016, 0.7588], ["Hf", 0.8148, 0.5038, 0.7539], ["O", 0.7231, 0.6333, 0.8076], ["O", 0.8478, 0.8611, 0.4527], ["N", 0.5358, 0.2707, 0.941]]}, "definitions": "The barrier for holes is the channel's valence edge less the insulator's, and that for electrons is the insulator's conduction edge less the channel's. By our own rule, the glass's valence edge passes over one filled level for every 20 anions, which in oxides usually puts it 0.2 to 0.7 eV under the highest, and with nitrogen can put it further. Its conduction edge passes over up to as many empty levels that are spread over fewer than ten atoms.", "notes_on_the_results": {"why_null": "Most of this design's stacks have no gap, so charge can cross their interfaces and pin the line-up. The mean barriers are left null, as are those of each stack with no gap."}, "run_times": ["r²SCAN and HSE06 on the channel's crystal in our DFT code (8 atoms): 26 s on 16 vCPUs (Intel Xeon).", "melt, quench and vibrations of the glass with PET-MAD, 6 runs (107 atoms): 1,925 to 3,617 s each on 4 vCPUs (AMD EPYC).", "r²SCAN relaxation of the glass in our DFT code, 6 runs (107 atoms): 217 to 420 s each on 16 vCPUs (AMD EPYC).", "levels of the glass in our DFT code, once with HSE06 and twice with dielectric-dependent PBE0, 6 runs (107 atoms): 442 to 1,060 s each on 16 vCPUs (AMD EPYC, Intel Xeon).", "melt and quench of the insulator on the channel with PET-MAD, 10 runs (221 atoms): 563 to 1,511 s each on 16 vCPUs (AMD EPYC, Intel Xeon).", "r²SCAN relaxation of the stack in our DFT code, 10 runs (221 atoms): 122 to 383 s each on 16 vCPUs (AMD EPYC, Intel Xeon)."]}